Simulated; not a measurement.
{"material": "amorphous SiO₂/largely crystalline HfO₂ with an oxide layer of 50% Sr and 50% Ti", "family": "dipole layers between amorphous silica and largely crystalline hafnia", "design": {"dopant": "Sr", "codopant": "Ti", "share": 50}, "added_cations_1e14_per_cm2": {"Sr": 3.63, "Ti": 3.63}, "method": "Learned potentials made this structure. NEP89 quenched the two films, and PET-MAD relaxed them, and then, with every mass set to 25 u, melted the middle of the stack at 5000 K, held it at 3200 K for 4.5 ps, cooled it to 1400 K in 9 ps and then to 100 K, and relaxed it. r²SCAN at 500 eV (PAW, Γ point, dipole correction) then relaxed it for up to 12 steps, towards 0.12 eV/Å. Atoms tagged 0 stayed where the potentials put them, and those tagged 2 moved as one body. The undoped stacks' and crystalline oxides' values were calculated beforehand in the DFT code, with the same PAW files. A threshold shift is the vacuum step of a blank, which is the same stack with a layer of HfO₂, less this stack's.", "check_against_measurements": "This method missed its check: for six elements, differences between mean shifts were 0.32 V off, where 0.25 was allowed and predicting no change gives 0.44. That supports a large change's direction, and not its size. The other quantities are unchecked. Measured with Sr alone, in other stacks: the most negative of five caps of unknown dose (Kirsch et al., Applied Physics Letters, 2008), whose shifts were 0.25 to 0.6 V in size (Sivasubramani et al., VLSI Symposium 2007). Measured with Ti alone, in other stacks: about +0.25 V for 1 nm of its oxide (Maeng et al., Applied Physics Letters 96, 082905, 2010).", "limits": "There is no silicon channel, gate metal or fixed charge, and the layer was put at the interface by hand. The potentials have no explicit long-range electrostatics. PET-MAD's energies favour large dipoles more than r²SCAN's do, so it probably exaggerates differences between layers. The slab's free faces can set its gap. The melt's height is fixed by an assumed volume for each oxide, which the added thickness mostly repeats.", "note": "This is one small glass. Its step scatters from glass to glass by 0.6 to 1.2 V, depending on the layer, so only the mean of many is a prediction. A state's shares are as the DFT code divides it among the atoms, and another division would give other shares.", "zero_of_the_shifts": "The blank only adds HfO₂ to HfO₂, which should shift nothing, yet its vacuum step lies 0.26 ± 0.05 V from that of the stack with no layer, for an unknown cause. So the zero of these shifts is unsure by about that much, and those from the blank were mostly more negative than the measured ones.", "threshold_shift_of_all_cells_V": {"mean": -0.597, "standard_error": 0.075, "cells": 128, "mean_from_the_stack_with_no_layer": -0.332}, "r2SCAN": {"vacuum_step_hafnia_less_silica_eV": -1.018, "slab_gap_eV": 3.249, "highest_filled_state_shares": {"O": 0.96, "Si": 0.0, "Hf": 0.04, "Sr": 0.0, "Ti": 0.0}, "lowest_empty_state_shares": {"O": 0.23, "Si": 0.0, "Hf": 0.03, "Sr": 0.0, "Ti": 0.73}, "threshold_shift_V": 0.02, "largest_force_left_eV_per_angstrom": 0.075, "dopants": {"Sr": {"effective_coordination_number": 5.44, "oxygen_bond_angstrom": 2.525, "share_of_its_oxygens_on_Si": 0.26, "share_of_its_oxygens_on_Hf": 0.63}, "Ti": {"effective_coordination_number": 3.97, "oxygen_bond_angstrom": 1.843, "share_of_its_oxygens_on_Si": 0.15, "share_of_its_oxygens_on_Hf": 0.46}}, "Si_O_Si_bridges": 43, "oxygens_on_one_Si": 10, "O_O_bonds": 0}, "structure_from_the_learned_potentials": {"cell_angstrom": [10.5, 10.5, 29.0], "elements": "O O Si Si Si Si O Si O O O Si O O O O O O O O Si Si Si Si O O O O O O O Si O O O O O O Si O Si O O O Si Si Si Si O O Si Si Si O O O Si O O O O O O Si Si Si O O O O O O Hf O O O Hf O Hf O O Hf Hf O Hf O O O O Hf O Hf Hf O O O O O O O O O O O O O O O O Hf O O Hf Hf O Hf O O O O Hf Hf Hf O Hf Hf Hf Hf O O O O O O Hf O O O O Hf Hf O O Hf Sr Ti Sr Ti Ti O O O Sr Sr O O O Ti O O O O O O", "tags": "01000011111001110101001001000010001001101101101111101111101100010011000011211122222122212221112211222121211111121222211212121221121122211211212111111111111111111111", "positions_angstrom": [[1.488, 1.186, 6.929], [3.918, 1.583, 9.893], [5.208, 3.607, 6.273], [2.001, 6.512, 8.494], [0.108, 1.765, 7.623], [2.524, 10.424, 6.703], [8.708, 3.185, 11.288], [9.276, 8.752, 14.978], [2.499, 3.698, 10.689], [5.182, 9.969, 12.758], [7.416, 1.471, 12.75], [10.142, 4.735, 7.923], [2.964, 9.984, 8.222], [8.975, 7.754, 10.082], [4.28, 9.572, 10.328], [0.354, 5.514, 15.033], [0.076, 7.246, 5.129], [8.564, 10.054, 14.282], [6.92, 10.474, 6.142], [4.464, 7.622, 12.105], [5.449, 0.636, 6.476], [6.545, 5.991, 6.415], [3.182, 5.184, 10.789], [3.738, 6.014, 6.138], [5.057, 3.62, 7.889], [6.752, 4.214, 10.078], [7.717, 6.801, 5.659], [5.443, 2.107, 5.796], [2.614, 6.814, 5.305], [1.752, 9.341, 5.771], [2.383, 6.488, 10.12], [5.653, 4.68, 8.953], [9.348, 0.839, 7.114], [1.266, 7.563, 7.498], [7.68, 10.032, 10.805], [9.539, 5.99, 7.103], [3.376, 6.123, 7.723], [2.4, 9.169, 12.365], [8.303, 4.487, 10.48], [9.103, 8.836, 6.244], [4.027, 9.174, 11.9], [0.084, 1.886, 9.234], [10.342, 3.314, 7.143], [9.872, 1.022, 11.858], [8.867, 2.132, 12.462], [9.23, 7.217, 6.059], [2.901, 2.141, 11.049], [3.925, 6.631, 13.267], [4.529, 5.188, 9.941], [9.118, 4.535, 9.125], [0.203, 0.849, 10.48], [4.172, 0.146, 9.101], [1.324, 8.085, 13.1], [4.378, 1.848, 15.28], [8.66, 5.683, 11.525], [0.272, 7.369, 12.039], [9.172, 7.234, 11.616], [7.96, 9.428, 8.339], [1.711, 1.05, 10.975], [10.195, 9.956, 9.838], [6.523, 4.466, 5.847], [3.907, 4.44, 5.71], [3.986, 0.092, 5.956], [8.678, 9.315, 9.772], [1.427, 7.761, 5.881], [8.323, 10.082, 6.912], [3.632, 5.263, 12.385], [0.267, 8.576, 14.246], [5.176, 6.732, 5.948], [1.083, 5.178, 8.534], [6.45, 5.825, 8.065], [5.37, 0.556, 8.095], [7.369, 1.521, 19.704], [7.57, 4.961, 18.266], [7.469, 4.276, 22.048], [8.191, 7.565, 15.174], [7.227, 9.894, 12.708], [2.209, 6.154, 20.167], [7.47, 8.057, 23.427], [0.475, 6.811, 21.846], [3.97, 4.282, 22.058], [5.72, 5.393, 22.331], [3.968, 8.06, 23.433], [9.281, 0.309, 20.221], [5.72, 0.149, 22.34], [0.47, 4.281, 22.058], [9.219, 1.511, 23.82], [4.096, 5.707, 18.144], [2.219, 1.516, 23.827], [3.969, 2.812, 23.451], [5.72, 1.513, 23.818], [5.73, 9.307, 18.34], [7.386, 6.689, 19.558], [9.708, 9.277, 16.468], [2.22, 9.208, 23.864], [2.22, 3.961, 23.871], [0.855, 3.396, 18.873], [5.903, 9.92, 16.217], [9.216, 3.957, 23.869], [0.472, 9.535, 22.048], [3.962, 1.563, 21.864], [5.922, 8.036, 19.936], [2.218, 6.766, 23.811], [5.813, 4.595, 16.44], [7.468, 1.559, 21.862], [9.247, 5.586, 20.22], [3.751, 3.092, 18.464], [5.776, 2.814, 20.09], [8.976, 2.741, 19.642], [5.413, 4.213, 18.553], [5.668, 5.521, 20.173], [3.958, 6.811, 21.847], [9.476, 9.63, 18.44], [0.472, 8.058, 23.432], [5.722, 9.204, 23.859], [2.22, 0.154, 22.345], [7.47, 9.531, 22.041], [6.599, 7.439, 17.561], [0.799, 8.737, 18.928], [3.968, 9.536, 22.048], [4.053, 6.929, 19.677], [0.47, 2.812, 23.452], [4.113, 1.592, 19.709], [9.221, 6.761, 23.799], [0.403, 1.691, 19.722], [9.22, 5.392, 22.331], [2.219, 5.398, 22.336], [6.623, 6.505, 15.753], [5.683, 0.228, 20.174], [5.723, 3.958, 23.87], [6.616, 2.421, 17.792], [2.247, 0.787, 20.078], [5.718, 6.764, 23.798], [0.471, 1.563, 21.865], [7.47, 2.81, 23.448], [0.262, 5.906, 18.054], [9.547, 2.844, 13.743], [9.218, 9.202, 23.857], [6.998, 2.168, 15.352], [9.586, 4.358, 18.579], [9.221, 0.148, 22.341], [1.943, 0.292, 15.052], [7.468, 6.805, 21.844], [0.396, 6.992, 19.7], [2.258, 9.863, 17.348], [7.353, 3.547, 16.414], [2.174, 4.57, 17.076], [9.68, 4.374, 14.903], [5.647, 1.126, 16.416], [0.204, 0.749, 17.979], [9.334, 3.514, 16.619], [3.425, 2.113, 12.597], [5.619, 3.009, 13.407], [10.154, 1.174, 15.573], [1.619, 2.937, 15.185], [4.521, 0.578, 17.938], [8.179, 8.081, 12.553], [2.693, 1.745, 14.466], [3.855, 8.506, 18.477], [2.452, 7.104, 13.805], [7.846, 4.938, 15.042], [7.542, 10.441, 18.337], [8.908, 7.964, 19.418], [5.047, 6.473, 14.434]]}, "structure_after_r2SCAN": {"cell_angstrom": [10.5, 10.5, 29.0], "elements": "O O Si Si Si Si O Si O O O Si O O O O O O O O Si Si Si Si O O O O O O O Si O O O O O O Si O Si O O O Si Si Si Si O O Si Si Si O O O Si O O O O O O Si Si Si O O O O O O Hf O O O Hf O Hf O O Hf Hf O Hf O O O O Hf O Hf Hf O O O O O O O O O O O O O O O O Hf O O Hf Hf O Hf O O O O Hf Hf Hf O Hf Hf Hf Hf O O O O O O Hf O O O O Hf Hf O O Hf Sr Ti Sr Ti Ti O O O Sr Sr O O O Ti O O O O O O", "tags": "01000011111001110101001001000010001001101101101111101111101100010011000011211122222122212221112211222121211111121222211212121221121122211211212111111111111111111111", "positions_angstrom": [[1.488, 1.186, 6.929], [3.927, 1.584, 9.875], [5.208, 3.607, 6.273], [2.001, 6.512, 8.494], [0.108, 1.765, 7.623], [2.524, 10.424, 6.703], [8.685, 3.042, 11.164], [9.203, 8.601, 14.869], [2.448, 3.662, 10.607], [5.112, 9.895, 12.738], [7.363, 1.342, 12.629], [10.142, 4.735, 7.923], [2.964, 9.984, 8.222], [8.952, 7.655, 10.025], [4.28, 9.551, 10.302], [0.255, 5.422, 14.926], [0.076, 7.246, 5.129], [8.474, 9.92, 14.214], [6.92, 10.474, 6.142], [4.418, 7.557, 12.031], [5.449, 0.636, 6.476], [6.545, 5.991, 6.415], [3.145, 5.14, 10.746], [3.738, 6.014, 6.138], [5.057, 3.62, 7.889], [6.738, 4.175, 10.061], [7.717, 6.801, 5.659], [5.443, 2.107, 5.796], [2.614, 6.814, 5.305], [1.752, 9.341, 5.771], [2.38, 6.476, 10.112], [5.653, 4.68, 8.953], [9.348, 0.839, 7.114], [1.266, 7.563, 7.498], [7.689, 9.929, 10.787], [9.539, 5.99, 7.103], [3.376, 6.123, 7.723], [2.345, 9.092, 12.275], [8.294, 4.4, 10.449], [9.103, 8.836, 6.244], [3.977, 9.112, 11.85], [0.054, 1.84, 9.23], [10.342, 3.314, 7.143], [9.876, 0.913, 11.82], [8.81, 2.005, 12.357], [9.23, 7.217, 6.059], [2.851, 2.114, 10.982], [3.873, 6.572, 13.195], [4.518, 5.164, 9.94], [9.102, 4.517, 9.1], [0.197, 0.759, 10.434], [4.172, 0.146, 9.101], [1.276, 8.007, 13.01], [4.25, 1.765, 15.164], [8.665, 5.566, 11.514], [0.251, 7.267, 11.947], [9.15, 7.127, 11.558], [7.96, 9.428, 8.339], [1.716, 0.968, 10.883], [10.206, 9.862, 9.798], [6.523, 4.466, 5.847], [3.907, 4.44, 5.71], [3.986, 0.092, 5.956], [8.685, 9.229, 9.749], [1.427, 7.761, 5.881], [8.323, 10.082, 6.912], [3.57, 5.195, 12.343], [0.193, 8.484, 14.129], [5.176, 6.732, 5.948], [1.083, 5.178, 8.534], [6.45, 5.825, 8.065], [5.37, 0.556, 8.095], [7.233, 1.376, 19.534], [7.434, 4.837, 18.064], [7.321, 4.128, 21.87], [8.131, 7.404, 15.065], [7.162, 9.768, 12.659], [2.068, 5.991, 19.976], [7.322, 7.909, 23.249], [0.326, 6.662, 21.667], [3.822, 4.134, 21.879], [5.572, 5.245, 22.153], [3.82, 7.912, 23.255], [9.133, 0.172, 20.052], [5.572, 0.001, 22.162], [0.322, 4.133, 21.879], [9.071, 1.363, 23.642], [3.985, 5.575, 17.949], [2.07, 1.368, 23.649], [3.821, 2.664, 23.273], [5.572, 1.365, 23.639], [5.587, 9.16, 18.195], [7.244, 6.55, 19.396], [9.646, 9.114, 16.349], [2.072, 9.06, 23.686], [2.071, 3.813, 23.692], [0.712, 3.259, 18.704], [5.752, 9.764, 16.042], [9.068, 3.808, 23.691], [0.324, 9.387, 21.869], [3.814, 1.415, 21.686], [5.773, 7.891, 19.78], [2.07, 6.618, 23.632], [5.692, 4.435, 16.249], [7.32, 1.41, 21.684], [9.102, 5.435, 20.047], [3.614, 2.946, 18.277], [5.631, 2.668, 19.904], [8.827, 2.603, 19.468], [5.274, 4.063, 18.374], [5.526, 5.373, 19.99], [3.81, 6.663, 21.669], [9.335, 9.48, 18.304], [0.323, 7.91, 23.254], [5.574, 9.056, 23.681], [2.072, 0.006, 22.167], [7.322, 9.383, 21.863], [6.5, 7.318, 17.429], [0.661, 8.602, 18.806], [3.82, 9.387, 21.869], [3.911, 6.776, 19.495], [0.321, 2.663, 23.274], [3.967, 1.446, 19.526], [9.073, 6.613, 23.621], [0.256, 1.558, 19.553], [9.072, 5.244, 22.153], [2.071, 5.25, 22.158], [6.552, 6.355, 15.655], [5.535, 0.082, 19.994], [5.575, 3.81, 23.692], [6.494, 2.271, 17.625], [2.102, 0.656, 19.901], [5.57, 6.616, 23.62], [0.323, 1.415, 21.686], [7.321, 2.661, 23.27], [0.108, 5.774, 17.884], [9.447, 2.731, 13.644], [9.07, 9.054, 23.679], [6.871, 1.993, 15.195], [9.445, 4.219, 18.411], [9.073, 0.0, 22.162], [1.826, 0.192, 14.908], [7.32, 6.657, 21.665], [0.25, 6.846, 19.534], [2.1, 9.68, 17.178], [7.232, 3.384, 16.246], [2.036, 4.457, 16.935], [9.586, 4.27, 14.784], [5.514, 0.969, 16.267], [0.06, 0.606, 17.826], [9.21, 3.368, 16.465], [3.339, 2.08, 12.531], [5.548, 2.873, 13.289], [10.045, 1.049, 15.449], [1.482, 2.834, 15.074], [4.379, 0.426, 17.769], [8.144, 7.965, 12.485], [2.575, 1.66, 14.36], [3.721, 8.35, 18.294], [2.405, 7.046, 13.736], [7.748, 4.794, 14.893], [7.402, 10.303, 18.163], [8.768, 7.82, 19.277], [4.99, 6.413, 14.353]]}, "run_times": ["melt and quench of 2 cells with the learned potential PET-MAD, 64 runs (164 atoms): 2,207 to 5,026 s each on 4 vCPUs (AMD EPYC, Intel Xeon).", "r²SCAN relaxation, 128 runs (164 atoms): 118 to 1,129 s each on 16 vCPUs (AMD EPYC, Intel Xeon).", "HSE06 single point, 4 runs (164 atoms): 443 to 894 s each on 16 vCPUs (AMD EPYC, Intel Xeon)."]}